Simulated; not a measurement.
{"formula": "Nb9O21(PO4)", "space_group": "I-4", "property": "point defect", "of": {"defect": "interstitial H"}, "method": {"name": "HSE06 supercell at one k-point, with the atoms held where r²SCAN left them after a search in PBEsol, and corrected for its size", "program": "VASP 6.6.1, with our DFT code for the band gap and the permittivities, and pydefect 0.10.1 for the correction"}, "notes": ["Charges from +1 to −1 were calculated, in a supercell of 105 atoms whose images lie 11.5 Å apart. There, at one mean-value k-point, away from Γ, VASP relaxed ten defect structures with PBEsol, and then, with r²SCAN, the best at each charge that the defect held. A relaxation stops, often at its first step in the second functional, once it is predicted to gain under 4 meV more in the first or 8 meV in the second, and that gain is counted. One that runs out of steps may have up to 50 meV left. The size correction (after Kumagai and Oba) uses a static permittivity taken as 49 to over 200 by axis. In our DFT code's perturbation theory with r²SCAN a polar vibration is imaginary, at 150i cm⁻¹, so the crystal has no static permittivity of its own, and that vibration is taken as real and very soft.", "Only its likeliest places were calculated, so a lower one may have been missed. Only the nearest neighbours are listed, so longer bonds may be left out.", "A shallow level's depth isn't the hybrid's own, since the model takes its mass and permittivity from the study in r²SCAN. In such a compound of Nb, HSE06's gap may be too wide as well as too narrow, and the levels' depths err with it.", "The remaining notes are on the crystal's structure and ground state.", "The gap in r²SCAN is typically 20 to 30% too narrow, by our tests."], "caution": "Some of these results are doubtful; see the notes after them.", "values": {"host_band_gap_eV": 3.69, "stable_charges": [1, 0], "further_charges_may_be_stable": true, "transition_levels": [{"charges": "+1/0", "above_valence_band_eV": 3.69, "below_conduction_band_eV": 0.0, "kind": "shallow donor"}]}, "structure": {"cell": {"a": 15.671, "c": 3.823}, "sites": [["Nb", "2a", 0, 0, 0], ["Nb", "8g", 0.1093, 0.2181, -0.0068], ["Nb", "8g", 0.1131, 0.6709, -0.0036], ["P", "2c", 0, 0.5, 0.25], ["O", "2b", 0, 0, 0.5], ["O", "8g", 0.0106, 0.7198, -0.0097], ["O", "8g", 0.0508, 0.4352, 0.469], ["O", "8g", 0.053, 0.116, -0.0023], ["O", "8g", 0.1128, 0.252, 0.4912], ["O", "8g", 0.1554, 0.3553, -0.0095], ["O", "8g", 0.1753, 0.7799, 0.0175]], "relaxed_in": "r²SCAN", "starting_structure": "a measured one from the Crystallography Open Database"}, "ground_state": {"method": "r²SCAN", "program": "our DFT code", "energy_above_hull_meV_per_atom": 0, "magnetic_order": "none"}, "notes_on_the_results": {"notes": ["By its imaginary polar vibration the perfect crystal would distort at 0 K, and these numbers are for the undistorted form.", "VASP then ran HSE06 on two of the defect's structures and on the perfect cell, with the atoms held. Those are the states that were stable in r²SCAN or might become so, and the hybrid hasn't tested any other charge. The valence-band top is the perfect cell's highest level, moved by r²SCAN's step from its k-point to the true top, and the gap of 3.7 eV is HSE06's by our DFT code.", "As the Fermi level rises through the gap, the defect's charge goes from +1 to 0. (+1/0) is shallow: no deeper state of its electron was found, and a hydrogen-like model with a calculated band mass of 1.1 free-electron masses binds it by under 0.01 eV. No negative state was found to be stable in the gap (but no starting structure put a second electron into the first one's distortion).", "Counting from the valence-band top, the study from r²SCAN's energies, in the same gap, has (+1/0) at 3.43 eV. That study's energy at a charge of 0 isn't plain r²SCAN's, whose self-interaction tends to spread a carrier. The trapped electron's energy is taken from its orbital, as calculated in the same structure without that carrier. Not all of that study's levels are settled.", "At a charge of +1, it has 1 O at 1.03 Å.", "In HSE06 some of the charge is in a band at a charge of 0, so that state is left out.", "These further numbers aren't settled. A state at a charge of 0 isn't counted, since some of the charge is in a band. If it is counted, then by HSE06's own states, at +1 and 0, (+1/0) lies 0.23 eV below the conduction-band bottom. The energy of so spread an electron depends on the cell. At its one k-point, the perfect crystal's lowest empty level lies 0.00 eV above the conduction-band bottom, and the electron gains up to 0.09 eV by exchange with itself.", "Another form of this crystal is 1 meV per atom lower, so this one may be unstable to a distortion that this supercell can't hold."], "on_the_method": {"known_error": "This sort of defect wasn't checked systematically, but donors' levels deeper than 0.1 eV were 0.3 eV from measured ones on average, and anion vacancies' 0.5 eV."}}, "run_times": {"this_property": ["Our DFT code, r²SCAN single point (35 atoms, 24 k-points): 21 s on 4 vCPUs (AMD EPYC).", "Our DFT code, HSE06 single point with band energies (35 atoms, 24 k-points, bands at 4 k-points): 5.2 min on 16 vCPUs (AMD EPYC).", "Our DFT code, r²SCAN single point with band energies (35 atoms, 40 k-points, bands at 4 k-points): 15 s on 16 vCPUs (AMD EPYC).", "Our DFT code, r²SCAN DFPT Γ-point phonons, permittivity and Born charges with their ground state (35 atoms, 40 k-points, further k-points of its own for the field's response): 3.6 min on 16 vCPUs (AMD EPYC).", "pydefect, finite-size charge corrections, 17 runs: 3 to 5 s each on 4 vCPUs (AMD EPYC), summing to 61 s.", "Its runs, timed or not, include those on the perfect crystal, and the semilocal search for the defect's structures."]}}